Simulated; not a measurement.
{"formula": "Rb4MnBr6", "space_group": "R-3c", "property": "effective masses", "method": {"name": "r²SCAN+U+rVV10 without spin–orbit coupling or phonons, as the bare bands' conductivity masses, averaged over each edge's carriers at 300 K", "program": "The DFT code and BoltzTraP2 26.3.1"}, "notes": ["A carrier's mass is the harmonic mean over directions.", "The distance to the next band is the least at one k-point, among the states within 0.1 eV of the edge.", "Spin–orbit coupling splits a degenerate valence top, and can make the holes' density-of-states mass lighter.", "The moments are held in their order, which a real crystal may have lost at 300 K. Another order, even of nearly the same energy, can halve or double a heavy mass.", "These masses can depend strongly on the U, and with the same U two codes differed by a quarter in one of our tests. Real carriers in such a crystal may hop as small polarons, which are left out.", "Coordinates of k are in the reciprocal axes of the conventional cell.", "The remaining notes are on the crystal's structure and ground state.", "In our tests on five chlorides and bromides, the gap in r²SCAN with a U was up to 1.5 eV too narrow.", "r²SCAN+U+rVV10 can choose the wrong magnetic order, or give one to a crystal that really has none."], "caution": "Some of these results are doubtful; see the notes after them.", "structure": {"cell": {"a": 12.842, "c": 16.158}, "sites": [["Rb", "6a", 0, 0, 0.25], ["Rb", "18e", 0.3738, 0, 0.25], ["Mn", "6b", 0, 0, 0], ["Br", "36f", 0.028, 0.1865, 0.4024]], "relaxed_in": "r²SCAN+U+rVV10 (U = 1.7 eV on Mn)", "starting_structure": "a calculated one from the Materials Cloud three-dimensional crystals database, as copied in the data set Massive Atomic Diversity"}, "values": {"electron_mass_mₑ": 0.39, "electron_masses_by_direction_mₑ": {"in the ab plane": 0.4, "along c": 0.37}, "electron_density_of_states_mass_mₑ": 0.38, "effective_density_of_conduction_states_at_300_K_per_cm3": 5.8e+18, "conduction_bottom_at": "Γ", "distance_to_the_next_conduction_band_of_its_spin_eV": 0.33, "hole_mass_mₑ": 5.1, "hole_masses_by_direction_mₑ": {"in the ab plane": 5.2, "along c": 4.9}, "hole_density_of_states_mass_mₑ": 7.7, "effective_density_of_valence_states_at_300_K_per_cm3": 5.4e+20, "valence_top_at": "zone-boundary point k = (0, 0, 1.5)", "distance_to_the_next_valence_band_of_its_spin_eV": 0.0}, "ground_state": {"method": "r²SCAN+U+rVV10", "program": "dft", "energy_above_hull_meV_per_atom": 0, "magnetic_order": "antiferromagnetic", "kind_of_order_is_decided_in_this_method": false}, "notes_on_the_results": {"notes": ["Two bands of one spin meet at the valence top.", "The remaining notes are on the crystal's structure and ground state.", "The magnetic order is undecided, since the lowest states are too close to rank with confidence. The spins lie 7.9 Å or more apart and hardly couple, so they would be paramagnetic at all but the lowest temperatures.", "The gap depends on the order: in r²SCAN+U+rVV10 and on the same k-points, another state, with a net moment of 5.0 μB per formula unit, has a gap that is 0.18 eV narrower."], "on_the_method": {"known_error": "We have no test on magnets or on bands as narrow as its holes', whose masses depend strongly on the functional and the U, and whose real carriers often hop as small polarons."}}, "run_times": {"this_property": ["r²SCAN+U+rVV10 single point with band energies, 6 runs (22 atoms, 54 k-points, spin-polarised): from 15 s (bands at 3 k-points) to 1.7 min (bands at 320 k-points) on 16 vCPUs (AMD EPYC), summing to 5.8 min.", "BoltzTraP2, band interpolation and Boltzmann transport (22 atoms, 12 bands, 188 irreducible k-points): 8 s on 4 vCPUs (AMD EPYC).", "Together these used 93 vCPU-minutes."]}}